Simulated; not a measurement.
{"formula": "Ni2Te3O8", "space_group": "C2/c", "property": "electronic permittivity and Born charges", "method": {"name": "HSE06 perturbation theory, with the ions held, on the structure from r²SCAN+U (U = 2.4 eV on Ni), in its magnetic order", "program": "dft", "known_error": "In our tests of HSE06 on 15 magnetic insulators, beside four in which it gave no value or didn't finish, the electronic permittivity was typically 6% from the measured one, and no crystal's mean error was much over 10%, except in two compounds of Eu, whose values were 20 and 51% too high."}, "notes": ["The indices and the reflectance, at normal incidence, hold well below the gap and above the vibrations, and the polarisability is by Clausius and Mossotti's relation. A single permittivity is a mean over directions, and the single index and the reflectance follow from the mean electronic permittivity. The principal indices are listed lowest first, and the birefringence is their spread.", "Tensors have x along a and y in the plane of a and b, and a Born tensor is that of the atom at its site's listed position, with a row for each direction of the field. An element's sites are numbered in the structure's order.", "The structure's stability wasn't tested in HSE06.", "The values leave out spin–orbit coupling.", "The remaining notes are on the crystal's structure and ground state.", "In our tests on oxides of divalent Mn or Ni, the gap in r²SCAN with a U was mostly too narrow, by up to 1.8 eV.", "r²SCAN+U can choose the wrong magnetic order, or give one to a crystal that really has none."], "caution": "Some of these results are doubtful; see the notes after them.", "values": {"electronic_permittivity": 4.13, "refractive_index": 2.03, "principal_refractive_indices": [1.951, 1.982, 2.158], "birefringence": 0.207, "reflectance_below_the_gap": 0.116, "electronic_polarisability_Å3_per_formula_unit": 22.6, "electronic_permittivity_tensor": [[4.15, 0, -0.33], [0, 3.81, 0], [-0.33, 0, 4.44]], "born_charges_e": [{"site": "Ni", "mean": 2.26, "tensor": [[2.03, 0.37, -0.01], [0.41, 2.5, 0.05], [0.17, -0.3, 2.24]]}, {"site": "Te1", "mean": 3.88, "tensor": [[5.2, 0, -1.55], [0, 1.56, 0], [-1.13, 0, 4.89]]}, {"site": "Te2", "mean": 4.06, "tensor": [[3.73, 1.64, -0.55], [1.09, 3.93, 0.21], [-0.63, -0.28, 4.52]]}, {"site": "O1", "mean": -1.94, "tensor": [[-2.14, -0.5, -0.51], [-0.2, -1.14, 0.23], [-0.46, -0.32, -2.54]]}, {"site": "O2", "mean": -2.32, "tensor": [[-2.68, 1.04, 1.42], [0, -2.05, -0.71], [0.94, -1.09, -2.23]]}, {"site": "O3", "mean": -1.83, "tensor": [[-1.16, -0.3, -0.09], [-0.52, -1.78, -0.46], [-0.55, -0.12, -2.54]]}, {"site": "O4", "mean": -2.17, "tensor": [[-2.38, -0.26, 0.51], [-0.4, -2.24, 0.32], [1.1, 0.34, -1.9]]}]}, "structure": {"cell": {"a": 12.466, "b": 5.219, "c": 11.499, "beta": 98.56}, "sites": [["Ni", "8f", 0.2351, 0.1796, 0.3559], ["Te", "4e", 0, 0.8221, 0.25], ["Te", "8f", 0.1353, 0.1835, 0.0572], ["O", "8f", 0.0815, 0.0515, 0.3539], ["O", "8f", 0.113, 0.1468, 0.6322], ["O", "8f", 0.2014, 0.3447, 0.1966], ["O", "8f", 0.2343, 0.4911, 0.974]], "relaxed_in": "r²SCAN+U (U = 2.4 eV on Ni)", "starting_structure": "a calculated one from the Materials Project"}, "ground_state": {"method": "r²SCAN+U", "program": "dft", "energy_above_hull_meV_per_atom": 0, "magnetic_order": "antiferromagnetic"}, "notes_on_the_results": {"notes": ["Those differ slightly, which adds to the error of any difference between the runs, and can by itself fail a check.", "The field's first k-mesh was too coarse, so HSE06's response is from a finer one."]}, "run_times": {"this_property": ["HSE06 single point (52 atoms, 4 k-points, spin-polarised): 68 s on 16 vCPUs (AMD EPYC).", "HSE06 DFPT permittivity and Born charges with their ground state (52 atoms, 4 k-points, spin-polarised): 89 min on 32 vCPUs (AMD EPYC).", "PBEsol+U single point (52 atoms, 12 k-points, spin-polarised): 29 s on 4 vCPUs (AMD EPYC 9R45).", "PBEsol+U single point (52 atoms, 60 k-points, spin-polarised): 36 s on 16 vCPUs (AMD EPYC).", "PBEsol+U single point with band energies, 3 runs (52 atoms, 60 k-points, spin-polarised): from 77 s (bands at 33 k-points) to 1.9 min (bands at 62 k-points) on 16 vCPUs (AMD EPYC), summing to 4.7 min.", "PBEsol+U DFPT permittivity and Born charges with their ground state (52 atoms, 4 k-points, spin-polarised): 12 min on 16 vCPUs (AMD EPYC).", "PBEsol+U DFPT permittivity and Born charges with their ground state (52 atoms, 12 k-points, 144-point k-mesh for the field's response in a reduced basis, spin-polarised): 28 min on 32 vCPUs (Intel Xeon).", "HSE06 DFPT permittivity and Born charges with their ground state (52 atoms, 18 k-points, further k-points of its own for the field's response, spin-polarised): 30 min on 32 vCPUs (AMD EPYC).", "Together these used 83 vCPU-hours."]}}